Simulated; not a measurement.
{"film": "amorphous InGaZnO₄", "defect": "an oxygen vacancy", "method": "Plane-wave PAW DFT in VASP 6.6.1, with the potentials In_d, Ga_d_GW, Zn, O and H, at 450 eV, in a periodic amorphous cell of about 72 metal atoms, made self-consistent at the one k-point (¼, ¼, ¼). Each run begins with a rough one in PBEsol, which in a charged cell gives a BRMIX warning, as it starts from neutral atoms. Every run is a single point at a structure that r²SCAN relaxed in our DFT code, in a cell that a learned potential had quenched. A defect's structure is a minimum from a search about one site. It needn't be the lowest there, nor its charge the stable one. The cell has one defect for about 100 O, and a uniform background cancels any charge. Its O are matched to the perfect film's by the least movement, which also names any vacant site, and a distance from the defect is from the nearest of that site and its H. The O K edge is the absorption of X-rays by one O's 1s electron, in the dipole approximation, as the mean of three polarisations. The cell is made self-consistent, without spin, with a whole 1s electron or half of one taken from that O and from the cell, in the meta-GGA r²SCAN or LAK. With that density held, the empty levels are found at four special k-points. A line's energy is its level, plus the cost in total energy of the whole hole in the same functional, plus one constant for each method, which puts crystalline ZnO's highest peak at 537.6 eV, the median of seven published spectra, which span 1.1 eV. Lines are Gaussians, 1 eV wide at half height, and there are no vibrations or excitations of a second electron. Everything is for 528 to 548 eV. The edge is where the cross-section first reaches 0.25 Mb, the mean energy is weighted by it, and a peak is a maximum that stands out by 3% of the highest. An initial-state shift is the depth of r²SCAN's 1s level with no hole, less the mean in the perfect cell. For that, the levels of the half of the atoms that lie furthest from the defect are aligned with the perfect cell's. The O is the hydroxyl's, or at a vacancy the one within 4 Å whose level the vacancy changes most, up or down. It's compared with the O at the same site of the perfect film. A film's spectrum would be the mean over all its O. The initial-state shifts aren't corrected for the charged defect's periodic images or background. In, Ga and Zn count as bonded to O within 2.65, 2.35 and 2.5 Å, and to H within 2.45, 2.2 and 2.25, and H to O within 1.3.", "film's_making": "The film is modelled by 8 cubic, periodic and stoichiometric cells of 168 atoms, with no surface and no hydrogen of their own. A learned potential cooled each from a melt, at 10 K/ps from 1,900 to 700 K, at no pressure. r²SCAN relaxed the cells to zero pressure, though a cube keeps a shear stress of about 1 GPa, and aged them: it put a vacancy (neutral, and +2) or a proton at each O, or a hydride beside each metal atom, relaxed, undid that and relaxed again, and kept any form that was over 0.04 eV lower with no O–O or metal–metal bond. A wider search can still find lower ones. A sputtered or ALD film isn't made so, and its structure may differ.", "known_errors": "At three sites in r²SCAN with a whole hole, a 3×3×3 mesh in place of the four k-points changed the cross-section by 1% on average, and moved the edge and peaks by at most 0.1 eV, though a faint peak can come or go. No larger cell was tried, and no second code has repeated a spectrum.", "lab_check": "Six measured peaks of crystalline β-Ga₂O₃, In₂O₃ and Mg(OH)₂ were compared with our nearest ones. On the scale that we had fixed beforehand, from the highest peaks of ZnO and MgO, r²SCAN's with a whole hole were 1.0 eV off on average, or 30% of the peaks' spacing, which misses our bar of 15%. That matched different peaks of MgO, so after seeing the spectra we set the scale here on ZnO alone. On it the miss is 0.5 eV (15%) with a whole hole in either functional, which is no fresh test. Half a hole does as well on the oxides, but gives no separate first peak in the hydroxide. The heights weren't checked, and we found no measured spectrum of a film like these or of a defect.", "series": "O K edges: oxygen vacancies in amorphous InGaZnO₄", "cell": {"name": "cell 8, site 101", "atoms_with_no_defect": "In24 Ga24 Zn24 O96", "side_Å": 12.92, "film's_density_g/cm³": 5.84}, "charge": "+2", "metals_about_the_vacant_site_in_the_perfect_film": "InGaZn", "atoms_within_4_Å_of_the_defect_or_described_below,_by_their_numbers_in_this_cell,_xyz_in_Å": "the vacant site: 0.00 0.00 0.00; O 74: -0.03 -0.42 -1.50; In 11: -2.05 -0.33 -0.73; O 126: -1.58 -1.35 1.09; Ga 40: 1.07 -1.84 -1.16; Zn 59: 2.13 1.62 0.35; Zn 69: 0.12 -2.10 1.79; O 142: 2.42 0.81 -1.35; O 114: 1.36 -2.70 0.44; O 84: -2.55 1.70 -0.99; In 20: 1.04 0.79 -2.95; O 85: 0.93 2.91 1.08; O 164: -1.28 1.32 2.81; O 132: 0.81 -0.95 3.34; O 121: 0.07 2.58 -2.60; O 118: 0.03 -3.25 -1.93; O 115: 3.06 1.24 2.04; Zn 57: 0.00 2.73 2.76; O 150: -2.49 -1.77 -2.47; Ga 42: -0.78 -0.06 3.87", "about_this_form": ["The perfect film here is a lower form of the cell, to which the search for this defect led."], "O": "atom 150", "is": "the most changed O within 4 Å", "neighbours_(and_how_many_O_each_metal_has)": "Ga at 1.90 Å (4 O), In at 2.12 Å (5 O), In at 2.30 Å (5 O), In at 2.59 Å (6 O)", "from_the_defect_Å": 3.93, "in_the_perfect_film": "Ga at 1.83 Å (4 O), In at 2.07 Å (6 O), In at 2.13 Å (6 O)", "moved_from_there_Å": 0.7, "initial-state_shift_in_r²SCAN_eV": 0.71, "of_which_the_change_from_the_perfect_film_eV": 1.15, "absorption_in_the_perfect_film": {"cross-section_in_Mb_at_every_0.5_eV_from_528_eV": {"r²SCAN, whole hole": "0.00 0.00 0.00 0.00 0.00 0.01 0.05 0.17 0.40 0.67 0.77 0.72 0.65 0.69 0.79 0.70 0.59 0.65 0.68 0.67 0.76 0.90 0.87 0.72 0.66 0.65 0.62 0.56 0.46 0.43 0.44 0.43 0.36 0.30 0.29 0.30 0.30 0.31 0.29 0.28 0.30", "r²SCAN, half a hole": "0.00 0.00 0.00 0.00 0.01 0.04 0.10 0.22 0.39 0.54 0.65 0.71 0.72 0.73 0.78 0.73 0.67 0.72 0.75 0.77 0.86 0.98 0.98 0.92 0.89 0.88 0.87 0.73 0.57 0.55 0.59 0.54 0.42 0.38 0.39 0.38 0.36 0.33 0.31 0.33 0.34", "LAK, whole hole": "0.00 0.00 0.00 0.00 0.00 0.01 0.06 0.19 0.43 0.66 0.73 0.68 0.65 0.72 0.78 0.65 0.57 0.65 0.67 0.66 0.74 0.87 0.83 0.68 0.62 0.61 0.61 0.56 0.47 0.42 0.43 0.41 0.34 0.29 0.29 0.30 0.29 0.29 0.28 0.28 0.30"}, "peaks_in_eV_(and_Mb)": {"r²SCAN, whole hole": "533.0 (0.77), 535.0 (0.79), 538.7 (0.91)", "r²SCAN, half a hole": "535.1 (0.79), 538.7 (1.00), 543.0 (0.59)", "LAK, whole hole": "532.9 (0.73), 534.9 (0.78), 538.6 (0.88)"}, "edge_eV": {"r²SCAN, whole hole": 531.7, "r²SCAN, half a hole": 531.59, "LAK, whole hole": 531.65}, "mean_energy_eV": {"r²SCAN, whole hole": 538.6, "r²SCAN, half a hole": 538.92, "LAK, whole hole": 538.56}}, "absorption_with_the_defect": {"cross-section_in_Mb_at_every_0.5_eV_from_528_eV": {"r²SCAN, whole hole": "0.00 0.00 0.00 0.00 0.00 0.01 0.05 0.12 0.27 0.67 1.20 1.42 1.19 0.90 0.74 0.76 0.79 0.76 0.76 0.68 0.58 0.52 0.47 0.42 0.39 0.36 0.33 0.30 0.27 0.23 0.23 0.27 0.32 0.34 0.36 0.35 0.37 0.39 0.40 0.41 0.46", "r²SCAN, half a hole": "0.00 0.00 0.00 0.00 0.00 0.02 0.07 0.15 0.32 0.63 0.99 1.17 1.25 1.25 1.08 0.96 0.93 0.98 1.02 0.91 0.80 0.71 0.63 0.58 0.53 0.45 0.39 0.35 0.29 0.26 0.29 0.35 0.38 0.39 0.38 0.39 0.41 0.41 0.41 0.46 0.51", "LAK, whole hole": "0.00 0.00 0.00 0.00 0.00 0.01 0.06 0.13 0.30 0.72 1.25 1.41 1.15 0.87 0.74 0.77 0.78 0.74 0.70 0.59 0.51 0.48 0.45 0.41 0.38 0.36 0.32 0.29 0.28 0.24 0.23 0.26 0.31 0.32 0.34 0.35 0.37 0.39 0.39 0.41 0.47"}, "peaks_in_eV_(and_Mb)": {"r²SCAN, whole hole": "533.4 (1.42), 535.9 (0.79)", "r²SCAN, half a hole": "534.2 (1.27), 536.8 (1.03)", "LAK, whole hole": "533.4 (1.43), 535.8 (0.79)"}, "edge_eV": {"r²SCAN, whole hole": 531.96, "r²SCAN, half a hole": 531.82, "LAK, whole hole": 531.91}, "mean_energy_eV": {"r²SCAN, whole hole": 538.04, "r²SCAN, half a hole": 538.15, "LAK, whole hole": 537.98}}, "change_from_the_perfect_film_eV": {"edge": {"r²SCAN, whole hole": 0.25, "r²SCAN, half a hole": 0.24, "LAK, whole hole": 0.26}, "mean energy": {"r²SCAN, whole hole": -0.56, "r²SCAN, half a hole": -0.77, "LAK, whole hole": -0.58}}, "run_times": ["r²SCAN ground state, with core levels and field gradients, in VASP, 2 runs (167 to 168 atoms): 454 to 527 s each on 16 vCPUs (Intel Xeon).", "r²SCAN single point with a core hole, and its absorption at that density, in VASP, 2 runs (167 to 168 atoms): 1,832 to 2,375 s each on 16 vCPUs (AMD EPYC, Intel Xeon).", "r²SCAN single point with half a core hole, and its absorption at that density, in VASP, 2 runs (167 to 168 atoms): 2,065 to 2,165 s each on 16 vCPUs (AMD EPYC).", "LAK single point with a core hole, and its absorption at that density, in VASP, 2 runs (167 to 168 atoms): 1,582 to 2,710 s each on 16 vCPUs (AMD EPYC, Intel Xeon).", "LAK ground state, with core levels and field gradients, in VASP, 2 runs (167 to 168 atoms): 684 to 795 s each on 16 vCPUs (AMD EPYC, Intel Xeon)."]}